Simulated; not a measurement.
{"formula": "Nd3Ti3O8Se2", "space_group": "P2_1/m", "property": "effective masses", "method": {"name": "r²SCAN+U without spin–orbit coupling or phonons, as the bare bands' conductivity masses, averaged over each edge's carriers at 300 K", "program": "Our DFT code and BoltzTraP2 26.3.1"}, "notes": ["A carrier's mass is the harmonic mean over directions.", "The distance to the next band is the least at one k-point, among the states within 0.1 eV of the edge.", "The masses are averaged over magnetic domains.", "Real 4f levels, which are left out, can lie within the gap, and then take the place of a band edge.", "The moments are held in their order, which a real crystal may have lost at 300 K. Another order, even of nearly the same energy, can halve or double a heavy mass.", "Values are capped at 50 mₑ. A heavier mass is only rough, and the interpolation's noise can make it far too light.", "These masses can depend strongly on the U, and with the same U two codes differed by a quarter in one of our tests. Real carriers in such a crystal may hop as small polarons, which are left out.", "The remaining notes are on the crystal's structure and ground state.", "Nd is calculated as trivalent, with its 4f electrons held in the core, so their moment and levels are left out. Its PAW file is pslibrary's, regenerated with an added f projector that was set by agreement with VASP.", "r²SCAN+U can choose the wrong magnetic order, or give one to a crystal that really has none.", "A U can give moments to a compound with one d electron that really has none, as it does the metal SrVO₃, and VO₂, whose ions really pair."], "caution": "Some of these results are doubtful; see the notes after them.", "structure": {"cell": {"a": 9.844, "b": 3.933, "c": 13.678, "beta": 111.51}, "sites": [["Nd", "2e", 0.1112, 0.25, 0.1627], ["Nd", "2e", 0.1815, 0.25, 0.5904], ["Nd", "2e", 0.3292, 0.25, 0.9166], ["Ti", "2e", 0.451, 0.25, 0.4046], ["Ti", "2e", 0.5484, 0.25, 0.2291], ["Ti", "2e", 0.7859, 0.25, 0.5996], ["O", "2e", 0.2503, 0.25, 0.4246], ["O", "2e", 0.3764, 0.25, 0.2487], ["O", "2e", 0.4049, 0.25, 0.7656], ["O", "2e", 0.5272, 0.25, 0.0844], ["O", "2e", 0.5716, 0.25, 0.5655], ["O", "2e", 0.6423, 0.25, 0.3838], ["O", "2e", 0.859, 0.25, 0.7402], ["O", "2e", 0.9152, 0.25, 0.5303], ["Se", "2e", 0.8201, 0.25, 0.9811], ["Se", "2e", 0.8652, 0.25, 0.2531]], "relaxed_in": "r²SCAN+U (U = 1.4 eV on Ti)", "starting_structure": "a calculated one from the Materials Project"}, "values": {"electron_mass_mₑ": 2.6, "electron_masses_by_direction_mₑ": {"along b": 1.4, "at 11° from the normal to the ab plane": 3.1, "at 11° from a": 8.2}, "electron_density_of_states_mass_mₑ": 2.6, "effective_density_of_conduction_states_at_300_K_per_cm3": 1e+20, "distance_to_the_next_conduction_band_of_its_spin_eV": 0.01, "hole_mass_mₑ": 24, "hole_masses_by_direction_mₑ": {"along b": 11, "along a": 26, "normal to the ab plane": "over 50"}, "hole_density_of_states_mass_mₑ": 8.3, "effective_density_of_valence_states_at_300_K_per_cm3": 6e+20, "distance_to_the_next_valence_band_of_its_spin_eV": 0.2}, "ground_state": {"method": "r²SCAN+U", "program": "our DFT code", "energy_above_hull_meV_per_atom": 0, "magnetic_order_without_4f_moments": "antiferromagnetic"}, "notes_on_the_results": {"notes": ["Holes: 11.3 mₑ along b, 26.4 along a and 3300 normal to the ab plane, with a harmonic mean of 23.6. Their density-of-states mass, with all bands and valleys, is 8.28 mₑ. At the edge's own wavevector, the next band of its spin lies 0.38 eV lower. Among the states within 0.1 eV of the edge, that vertical distance falls to about 0.20 eV.", "The gap of these bands, 0.98 eV, is well under HSE06's, 1.69, but HSE06 can overstate the gaps of such compounds, so either may be the nearer.", "The magnetic cell is twice as large as the crystal's primitive cell. That folds the bands, so the next band can be the same one, brought from another wavevector."], "on_the_method": {"known_error": "We have no test on magnets or on bands as narrow as its holes', whose masses depend strongly on the functional and the U, and whose real carriers often hop as small polarons."}}, "run_times": {"this_property": ["Our DFT code, r²SCAN+U single point with band energies, 5 runs (64 atoms, 40 k-points, spin-polarised): from 93 s (bands at 36 k-points) to 16 min (bands at 320 k-points) on 16 vCPUs, summing to 34 min.", "BoltzTraP2, band interpolation and Boltzmann transport (64 atoms, 26 bands, 250 irreducible k-points): 6 s on 4 vCPUs (Intel Xeon).", "Together these used 9.0 vCPU-hours."]}}